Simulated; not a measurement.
{"formula": "FeSe", "space_group": "C2/m", "property": "relaxed structure and ground state", "method": {"name": "revPBE", "program": "dft", "in_general": "The crystal is relaxed with density functional theory in a plane-wave PAW code, using revPBE, a GGA functional, with spin. DFT starts from a learned potential's guess (PET-MAD or PET-OMat) where that lies near the starting structure, and from the starting structure too where the guess goes far. A few collinear magnetic orders are tried wherever a moment survives, and the relaxation keeps the starting symmetry unless such an order lowers it. All this is at 0 K, for perfectly ordered crystals, without zero-point energy, spin–orbit coupling, a Hubbard U or long-range dispersion forces.", "caveats": ["The ground state's runs didn't search the filling of the open d or f shell, so a state of lower energy, perhaps with a gap, may have been missed."]}, "caution": "Some of these results are doubtful; see the notes after them.", "values": {"volume_Å3_per_atom": 30.4, "density_g_per_cm3": 3.68, "formation_energy_eV_per_atom": -0.312, "band_gap_eV": 0.0, "magnetic_order": "antiferromagnetic", "net_spin_moment_μB_per_formula_unit": 0.0, "largest_atomic_spin_moment_μB": 2.3}, "structure": {"cell": {"a": 17.017, "b": 5.389, "c": 5.304, "beta": 90.67}, "sites": [["Fe", "8j", 0.25, 0.25, 0.2475], ["Se", "4i", 0.1632, 0, 0.4967], ["Se", "4i", 0.3367, 0, 0.0032]], "relaxed_in": "revPBE", "starting_structure": "a measured one from the Crystallography Open Database", "before_relaxation": {"space_group": "P4/nmm", "origin_choice": 2, "cell": {"a": 3.774, "c": 5.522}, "sites": [["Fe", "2a", 0.75, 0.25, 0], ["Se", "2c", 0.25, 0.25, 0.2653]]}}, "measured": ["The calculation began from the structure of COD 4002152 (Greenfield et al., Chemistry of Materials, 2014, doi:10.1021/cm5041612)."], "notes_on_the_results": {"notes": ["Relaxed FeSe: space group C2/m, which is within 0.1 Å of space group Fmmm, 8 atoms in the primitive cell, 30.40 Å³ per atom, 3.68 g/cm³", "The crystal began in space group P4/nmm with 4 atoms in the primitive cell, and lost some of that symmetry.", "Neighbours: Fe has 4 Se (2 at 2.39 and 2 at 2.41 Å) and 4 Fe (1 at 2.62, 1 at 2.68 and 2 at 2.69 Å) [FeSe₄ tetrahedron, angles 104 to 113°]. Se1 has 4 Fe at 2.41 Å. Se2 has 4 Fe at 2.39 Å.", "The strongest bonds, judged by their lengths, form layers, and the shortest contact between those is Se–Se at 5.56 Å.", "DFT ends in this structure both from the starting structure and from a learned potential's guess.", "Formation energy: −0.312 eV per atom, from ferromagnetic bcc Fe (space group Im-3m) and trigonal Se (space group P3_121).", "Magnetism: antiferromagnetic, with no net moment. Spins are parallel out to 2.62 Å, and opposed in all of the Fe–Fe pairs at 2.68 Å and in all at 2.69 Å. The moments within atomic spheres, whose radii are about 0.4 of each atom's shortest bond and so grow with it, are Fe ±2.30 μB.", "This is the lowest state found from 30 collinear starts. On one structure from earlier in the search, far from the final one, rougher runs with fewer k-points give the states these energies in meV per Fe, by the share of Fe–Fe pairs that are opposed: this order (3/4 at 2.67 Å, half at 3.78 Å and half at 8.88 Å), −297; half at 2.67 Å, all at 3.78 Å and all at 8.88 Å, −282; half at 2.67 Å, half at 3.78 Å and all at 8.88 Å, −227; all at 2.67 Å, none at 3.78 Å and none at 8.88 Å, −226; parallel, 0. With each relaxed and with the full k-points, this state lies 156 meV per Fe below parallel spins. The list leaves out further states, from −0.1 up.", "Band gap (revPBE): none, or under 0.05 eV, as the valence and conduction bands touch or nearly do. They are at most 0.02 eV apart, and the search goes no further. The density of states at the Fermi level, averaged over about 0.1 eV, is 0.10 per eV per atom."], "on_the_method": {"caveats": ["Its layers, chains or molecules are all but unbound in this functional, so its volume probably depends on where the relaxation stopped."]}}, "run_times": {"this_calculation": ["revPBE single point, 40 runs: from 3 s (4 atoms, 72 k-points, spin-polarised) to 32 s (8 atoms, 150 k-points, spin-polarised, light settings) on 4 vCPUs, summing to 7.0 min.", "revPBE single point, 4 runs (16 atoms, spin-polarised, light settings): from 9 s to 26 s (both of those: 144 k-points) on 16 vCPUs, summing to 62 s.", "revPBE relaxation, 9 runs (4 atoms, spin-polarised): from 7 s (128 k-points, 2 steps) to 34 s (490 k-points, 15 steps) on 4 vCPUs (AMD EPYC), summing to 2.6 min.", "revPBE relaxation, 13 runs (spin-polarised): from 9 s (16 atoms, 48 k-points, 2 steps) to 92 s (16 atoms, 108 k-points, 18 steps) on 16 vCPUs, summing to 8.2 min.", "revPBE single point with band energies, 4 runs (16 atoms, 96 k-points, spin-polarised): from 9 s (bands at 15 k-points) to 24 s (bands at 93 k-points) on 16 vCPUs (AMD EPYC), summing to 56 s.", "Together these used 3.4 vCPU-hours."]}}